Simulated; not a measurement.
{"formula": "Sc2TiNbGe2", "space_group": "P-4m2", "property": "relaxed structure and formation energy", "method": {"name": "r²SCAN", "program": "dft", "known_error": "On alloys and other crystals with few anions or none in our tests, it missed measured formation enthalpies by 0.05 eV per atom and volumes by 1.5% on average. Its competing phases and elements may have used any of our builds. Put on one zero, their energies agreed within 0.13 meV per atom in nine of ten, but about one magnetic run in fifty ended in another state."}, "notes": ["A learned potential took the relaxation's first steps, and DFT finished it. No distortion of lower symmetry was looked for, except any that an order of spins or orbitals brings, so the crystal may be unstable against one.", "The hull is built from a list of measured and predicted phases of these elements, in the same method. Most of those were relaxed by a learned potential and then loosely by DFT, which in a few left the potential's cell as it was.", "In our tests the cohesive energies of 22 transition metals missed by 0.4 eV per atom on average, and a compound carries its elements' errors in proportion.", "The states at the Fermi level are averaged over about 0.1 eV.", "Our list of phases has no other structure of this formula, so none was compared."], "caution": "Some of these results are doubtful; see the notes after them.", "structure": {"cell": {"a": 3.903, "c": 7.372}, "sites": [["Sc", "2g", 0, 0.5, 0.3469], ["Ti", "1a", 0, 0, 0], ["Nb", "1b", 0.5, 0.5, 0], ["Ge", "2g", 0, 0.5, 0.7357]], "relaxed_in": "r²SCAN", "before_relaxation": {"source": "a calculated one from the Open Quantum Materials Database", "space_group": "P-4m2", "cell": {"a": 3.904, "c": 7.39}, "sites": [["Sc", "2g", 0, 0.5, 0.3478], ["Ti", "1a", 0, 0, 0], ["Nb", "1b", 0.5, 0.5, 0], ["Ge", "2g", 0, 0.5, 0.7345]]}}, "values": {"formation_energy_eV_per_atom": -0.767, "energy_above_hull_meV_per_atom": 0, "cohesive_energy_eV_per_atom": 5.26, "band_gap_eV": 0.0, "states_at_fermi_level_per_eV_per_atom": 0.58, "unenhanced_sommerfeld_coefficient_mJ_per_K2_per_mol_of_atoms": 1.37, "density_g_per_cm3": 5.56, "volume_Å3_per_atom": 18.71, "magnetic_order": "ferromagnetic", "kind_of_order_is_decided_in_this_method": false, "net_moment_μB_per_formula_unit": 0.51, "dimensions_of_bonding": 3, "is_polar": false, "nearest_neighbours_Å": {"Nb–Ge": 2.76, "Ti–Ge": 2.76, "Sc–Ge": 2.83}, "neighbours": {"Sc": "5 Ge (4 at 2.83 and 1 at 2.87 Å), 2 Ti at 3.22 Å, 2 Nb at 3.22 Å and 4 Sc at 3.56 Å", "Ti": "4 Ge at 2.76 Å, 4 Nb at 2.76 Å and 4 Sc at 3.22 Å [distorted cuboctahedron]", "Nb": "4 Ge at 2.76 Å, 4 Ti at 2.76 Å and 4 Sc at 3.22 Å [cuboctahedron]", "Ge": "2 Ti at 2.76 Å, 2 Nb at 2.76 Å and 5 Sc (4 at 2.83 and 1 at 2.87 Å)"}, "shortest_distances_of_other_pairs_Å": {"Ti–Ti": 3.9, "Nb–Nb": 3.9, "Ge–Ge": 3.9}, "lowest_mixture_of_other_formulas": [{"formula": "ScNbGe", "space_group": "P4/nmm", "share_of_atoms": 0.5, "formation_energy_eV_per_atom": -0.723, "structure_is_from": "OQMD"}, {"formula": "ScTiGe", "space_group": "P4/nmm", "share_of_atoms": 0.5, "formation_energy_eV_per_atom": -0.8, "structure_is_by_analogy": true}], "energy_above_that_mixture_meV_per_atom": -5}, "notes_on_the_results": {"notes": ["The formation energy is relative to hcp Sc (ferromagnetic in r²SCAN, unlike the real metal; the moments lower that metal by about 40 meV per Sc atom), ω-Ti (lower in r²SCAN than its usual form), bcc Nb and diamond Ge.", "The relaxed crystal is itself among the listed phases, one from OQMD.", "The magnetic order is undecided, since a rougher run with opposed spins, which are slight within the atomic spheres, ended near or below parallel spins and wasn't followed up. DFT often gives a metal weak moments that the real one lacks, so this one's may not be real."]}, "run_times": {"relaxation_and_ground_state": ["The learned potential PET-MAD, first guess at the structure, which DFT may not use (6 atoms): 13 s on 4 vCPUs (AMD EPYC).", "r²SCAN single point, 12 runs: from 6 s (6 atoms, 294 k-points, light settings) to 87 s (12 atoms, 196 k-points, spin-polarised, light settings) on 4 vCPUs (Intel Xeon), summing to 5.7 min.", "r²SCAN single point (12 atoms, 150 k-points, spin-polarised, light settings): 26 s on 16 vCPUs (AMD EPYC).", "r²SCAN relaxation (6 atoms, 384 k-points, spin-polarised, 6 steps): 33 s on 16 vCPUs (Intel Xeon).", "r²SCAN relaxation (6 atoms, 384 k-points, 4 steps): 13 s on 4 vCPUs (Intel Xeon).", "r²SCAN single point with band energies (6 atoms, 810 k-points, bands at 175 k-points, spin-polarised): 16 s on 16 vCPUs (AMD EPYC).", "Together these used 44 vCPU-minutes."]}}